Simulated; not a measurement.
{"formula": "Sc4FeAg3", "space_group": "P4/mmm", "property": "magnetic ordering temperature, exchange couplings and magnons", "method": {"name": "r²SCAN linear response, with a classical Monte Carlo", "program": "The DFT code and UppASD 6.0.2"}, "notes": ["The spins are turned slightly, with all the electrons free to relax, and the energy is mapped on E = −Σ J e·e over pairs of unit vectors, so a positive J favours parallel spins.", "The Curie–Weiss temperature is much rougher than an ordering temperature, and can have the wrong sign where couplings compete.", "A coupling's neighbours are the number of such pairs that an atom of its first site has, on average.", "An element's sites are numbered as they come in the structure.", "The remaining notes are on the crystal's structure and ground state.", "r²SCAN puts the magnetic metals Cr, Fe and Co too low in energy beside many of their compounds, so one that has been made can seem unstable, most of all where that element is among its competing phases.", "r²SCAN can give a metal moments that are too large, or that the real one lacks, and can choose the wrong order."], "caution": "Some of these results are doubtful; see the notes after them.", "values": {"curie_temperature_K": 708, "mean_field_temperature_K": 1100, "curie_weiss_temperature_K": 1100, "model_keeps_the_order": true, "magnon_bandwidth_meV": 437, "mean_spins_by_hirshfeld_partitioning_μB": {"Fe": 2.13}, "chief_couplings": [{"pair": "Fe–Fe", "distance_Å": 3.31, "neighbours": 4, "J_meV": 56.2}, {"pair": "Fe–Fe", "distance_Å": 4.68, "neighbours": 4, "J_meV": 4.7}, {"pair": "Fe–Fe", "distance_Å": 6.61, "neighbours": 4, "J_meV": 8.3}, {"pair": "Fe–Fe", "distance_Å": 13.95, "neighbours": 2, "J_meV": 7.9}]}, "structure": {"cell": {"a": 3.307, "c": 13.951}, "sites": [["Sc", "2g", 0, 0, 0.11], ["Sc", "2g", 0, 0, 0.3711], ["Fe", "1c", 0.5, 0.5, 0], ["Ag", "1d", 0.5, 0.5, 0.5], ["Ag", "2h", 0.5, 0.5, 0.2428]], "relaxed_in": "r²SCAN", "starting_structure": "a calculated one from the Alexandria database"}, "ground_state": {"method": "r²SCAN", "program": "dft", "energy_above_hull_meV_per_atom": 50, "magnetic_order": "ferromagnetic"}, "notes_on_the_results": {"notes": ["In this calculation it is a metal. The moment on Sc1 (0.51 μB) counts as induced, and not as a spin. Induced moments are by Hirshfeld's partitioning. The spins of Fe are given the atoms' own moments, by Hirshfeld's partitioning, since the DFT code's figure for the moment that turns with each is much smaller, or of the other sign. The magnons depend on that choice, and are rough.", "All of one atom's couplings add up to: Fe +285 meV. The model fades them out between 12 and 24 Å, and each sum is of the faded ones, though the chief couplings are given whole.", "In the model this order is stable against every small turn, so no spiral, canting or other order lies lower.", "The magnons are from linear spin-wave theory without anisotropy, and the stiffness D of ħω = Dq² is 1790 meV Å², the geometric mean of three principal values that run from 1100 to 2300. That is an exchange stiffness A of 4.8 pJ/m. The stiffness is for the crystal's own net moment, which is 0.48 times the sum of the model's spins. With the two so far apart, neither stiffness is given as a value. The higher magnons would be broadened by the electrons' spin flips.", "The response is on a k-mesh of 648 points, with a smearing of 0.1 eV.", "A metal's distant couplings converge slowly. In our test on 142 metals of up to 16 atoms, by the force theorem, a k-mesh 1.5 times as fine, with the couplings faded out by 36 Å, changed the mean-field temperature by a median 1%. It changed those stiffnesses and magnon speeds that we would give as values by a median 3%, and one in ten by over 14%, and it reversed the order's stability against small turns in 9 of the metals."]}, "run_times": {"this_property": ["r²SCAN single point (8 atoms, 98 k-points, spin-polarised, light settings): 11 s on 4 vCPUs (Intel Xeon).", "r²SCAN single point with exchange couplings (8 atoms, 648 k-points, spin-polarised): 6.9 min on 4 vCPUs (Intel Xeon).", "UppASD, classical Heisenberg Monte Carlo temperature scan with the model's ground state and spin waves (1 spin and 193 couplings per cell, supercells of some thousands of spins): 3.4 min on 2 vCPUs (AMD EPYC).", "Together these used 35 vCPU-minutes."]}}